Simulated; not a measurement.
{"formula": "C32H20N4", "space_group": "P-1", "property": "Bader charges", "method": {"name": "r²SCAN+rVV10, with Bader's analysis of the density", "program": "our DFT code", "known_error": "In our tests on over 100 crystals, our DFT code's and VASP's mean charges of an element differed by 0.01 e in the median, and by about 0.3 e at most, in perchlorates, where our DFT code's match a calculation with all the electrons."}, "notes": ["Sites are numbered by element in the order of the structure's list, and are given only where an element's atoms differ by 0.05 e or more.", "A Bader charge is not an oxidation state: in a salt it's usually smaller, and in an alloy it also counts how the atoms share the space.", "Our own script averages the atoms' charges, and gives any maximum of the density on a bond between two like atoms of a non-metal or metalloid to those atoms."], "caution": "The crystal's structure or ground state is in some doubt; see the notes after the results.", "values": {"mean_charges_e": {"C": 0.12, "H": 0.07, "N": -1.32}, "charges_of_unlike_sites_e": {"C1": -0.04, "C2": -0.03, "C3": -0.03, "C4": 0.0, "C5": 0.91, "C6": 0.01, "C7": -0.01, "C8": -0.03, "C9": 0.09, "C10": -0.01, "C11": 0.34, "C12": -0.04, "C13": 0.01, "C14": 0.4, "C15": 0.38, "C16": 0.0, "H1": 0.08, "H2": 0.05, "H3": 0.06, "H4": 0.08, "H5": 0.12, "H6": 0.04, "H7": 0.08, "H8": 0.04, "H9": 0.08, "H10": 0.06, "N1": -1.29, "N2": -1.34}, "mean_basin_volumes_Å3": {"C": 10.9, "H": 6.4, "N": 16.4}}, "structure": {"cell": {"a": 6.617, "b": 7.765, "c": 12.106, "alpha": 90.41, "beta": 103.18, "gamma": 113.66}, "sites": [["C", "2i", 0.0004, 0.3064, 0.1569], ["C", "2i", 0.0353, 0.254, 0.9672], ["C", "2i", 0.0958, 0.738, 0.9597], ["C", "2i", 0.1378, 0.9038, 0.5994], ["C", "2i", 0.2042, 0.2076, 0.6914], ["C", "2i", 0.2145, 0.769, 0.5782], ["C", "2i", 0.2304, 0.3431, 0.2027], ["C", "2i", 0.2638, 0.2914, 0.0115], ["C", "2i", 0.283, 0.0669, 0.6743], ["C", "2i", 0.2919, 0.5263, 0.3899], ["C", "2i", 0.3283, 0.3987, 0.3251], ["C", "2i", 0.3617, 0.336, 0.1281], ["C", "2i", 0.4188, 0.0447, 0.2926], ["C", "2i", 0.4356, 0.7925, 0.6321], ["C", "2i", 0.4378, 0.5538, 0.4996], ["C", "2i", 0.4948, 0.9091, 0.2713], ["H", "2i", 0.0362, 0.1191, 0.4403], ["H", "2i", 0.0361, 0.7765, 0.1241], ["H", "2i", 0.1015, 0.6867, 0.7861], ["H", "2i", 0.0999, 0.643, 0.5212], ["H", "2i", 0.177, 0.5911, 0.3568], ["H", "2i", 0.274, 0.7659, 0.9934], ["H", "2i", 0.2461, 0.0241, 0.2523], ["H", "2i", 0.3675, 0.2897, 0.9543], ["H", "2i", 0.3817, 0.7814, 0.2147], ["H", "2i", 0.4584, 0.6291, 0.8385], ["N", "2i", 0.1343, 0.32, 0.7021], ["N", "2i", 0.4928, 0.3465, 0.3933]], "relaxed_in": "r²SCAN+rVV10", "starting_structure": "a measured one from the Crystallography Open Database"}, "ground_state": {"method": "r²SCAN+rVV10", "program": "our DFT code", "energy_above_hull_meV_per_atom": 234, "magnetic_order": "none"}, "notes_on_the_results": {"notes": ["The remaining notes are on the crystal's structure and ground state.", "In our tests on crystals of molecules, so narrow a gap in r²SCAN+rVV10 was typically 25 to 40% narrower than HSE06's, which may itself be too narrow."]}, "run_times": {"this_property": ["Our DFT code, r²SCAN+rVV10 single point with Bader charges (56 atoms, 80 k-points): 49 s on 16 vCPUs (Intel Xeon)."]}}